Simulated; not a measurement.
{"formula": "Ba6Sn2OS", "space_group": "Fm-3m", "property": "relaxed structure and formation energy", "method": {"name": "r²SCAN+rVV10", "program": "dft"}, "notes": ["A learned potential took the relaxation's first steps, and DFT finished it. No distortion of lower symmetry was looked for, except any that an order of spins or orbitals brings, so the crystal may be unstable against one.", "The hull is built from a list of measured and predicted phases of these elements, in the same method. Most of those were relaxed by a learned potential and then loosely by DFT, which in a few left the potential's cell as it was.", "Our list of phases has no other structure of this formula, so none was compared."], "caution": "Some of these results are doubtful; see the notes after them.", "structure": {"cell": {"a": 11.356}, "sites": [["Ba", "24e", 0.2374, 0, 0], ["Sn", "8c", 0.25, 0.25, 0.25], ["O", "4a", 0, 0, 0], ["S", "4b", 0.5, 0.5, 0.5]], "relaxed_in": "r²SCAN+rVV10", "before_relaxation": {"source": "a calculated one from the Alexandria database", "space_group": "Fm-3m", "cell": {"a": 11.527}, "sites": [["Ba", "24e", 0.2385, 0, 0], ["Sn", "8c", 0.25, 0.25, 0.25], ["O", "4a", 0, 0, 0], ["S", "4b", 0.5, 0.5, 0.5]]}}, "values": {"formation_energy_eV_per_atom": -1.474, "energy_above_hull_meV_per_atom": 89, "cohesive_energy_eV_per_atom": 4.1, "band_gap_eV": 0.0, "states_at_fermi_level_per_eV_per_atom": 0.02, "unenhanced_sommerfeld_coefficient_mJ_per_K2_per_mol_of_atoms": 0.05, "density_g_per_cm3": 5.03, "volume_Å3_per_atom": 36.61, "magnetic_order": "none", "formation_energy_with_spin_orbit_eV_per_atom": -1.475, "band_gap_with_spin_orbit_eV": 0.0, "states_at_fermi_level_with_spin_orbit_per_eV_per_atom": null, "dimensions_of_bonding": 3, "is_polar": false, "nearest_neighbours_Å": {"Ba–O": 2.7, "Ba–S": 2.98, "Ba–Sn": 4.02}, "neighbours": {"Ba": "1 O at 2.70 Å, 1 S at 2.98 Å (O–Ba–S 180°), 4 Ba at 3.81 Å and 4 Sn at 4.02 Å", "Sn": "12 Ba at 4.02 Å [cuboctahedron]", "O": "6 Ba at 2.70 Å [OBa₆ octahedron]", "S": "6 Ba at 2.98 Å [SBa₆ octahedron]"}, "lowest_mixture_of_other_formulas": [{"formula": "Ba3SnO", "space_group": "Pm-3m", "share_of_atoms": 0.5, "formation_energy_eV_per_atom": -1.674, "structure_is_from": "the Materials Project"}, {"formula": "Ba2Sn", "space_group": "Pnma", "share_of_atoms": 0.3, "formation_energy_eV_per_atom": -0.788, "structure_is_from": "the Materials Project"}, {"formula": "BaS", "space_group": "Fm-3m", "share_of_atoms": 0.2, "formation_energy_eV_per_atom": -2.448, "structure_is_from": "the Materials Project"}], "energy_above_that_mixture_meV_per_atom": 89}, "notes_on_the_results": {"notes": ["The values with spin–orbit coupling rest on a further run, with no atom moved. All the others leave it out. The states vary steeply with energy near the Fermi level, so their average can be far from the density at that level itself.", "The states at the Fermi level are averaged over about 0.1 eV. The mesh of k-points doesn't resolve so few, so they and the Sommerfeld coefficient are only rough.", "The formation energy is relative to bcc Ba, grey Sn, O₂ molecules and orthorhombic S₈.", "No moments survive from a start with parallel spins.", "It has no gap, as the valence and conduction bands overlap, by at least 0.09 eV.", "With spin–orbit coupling any gap is at most 0.02 eV.", "Its bands, in r²SCAN+rVV10, touch or overlap only slightly, and that functional can close a real gap."], "on_the_method": {"known_error": "On compounds with a large volume per atom in our tests, it missed measured formation enthalpies by 0.06 eV per atom and volumes by 1.7% on average. Its competing phases and elements may have used any of our builds. Put on one zero, their energies agreed within 0.13 meV per atom in nine of ten, but about one magnetic run in fifty ended in another state."}}, "run_times": {"relaxation_and_ground_state": ["The learned potential PET-MAD, first guess at the structure, which DFT may not use (10 atoms): 11 s on 4 vCPUs (Intel Xeon).", "r²SCAN+rVV10 single point, 3 runs (10 atoms): from 7 s (5×5×5 k-mesh, light settings) to 12 s (3×3×3 k-mesh, spin-polarised) on 4 vCPUs (AMD EPYC), summing to 29 s.", "r²SCAN+rVV10 relaxation, 2 runs (10 atoms): 5 s (6×6×6 k-mesh, 2 steps) and 6 s (5×5×5 k-mesh, 5 steps) on 16 vCPUs.", "r²SCAN+rVV10 single point with band energies, 3 runs (10 atoms, 5×5×5 k-mesh): from 9 s (bands at 6 k-points) to 14 s (bands at 29 k-points) on 4 vCPUs (AMD EPYC), summing to 33 s.", "r²SCAN+rVV10 single point with band energies (10 atoms, 5×5×5 k-mesh, bands at 96 k-points): 9 s on 16 vCPUs (AMD EPYC).", "r²SCAN+rVV10 single point with density of states (10 atoms, 4×4×4 k-mesh, 8×8×8 k-mesh for the density of states): 21 s on 4 vCPUs (AMD EPYC).", "r²SCAN+rVV10+SOC single point with density of states (10 atoms, 4×4×4 k-mesh, 8×8×8 k-mesh for the density of states): 45 s on 16 vCPUs (AMD EPYC).", "r²SCAN+rVV10+SOC single point with band energies (10 atoms, 4×4×4 k-mesh, bands at 9 k-points): 9 s on 16 vCPUs (AMD EPYC).", "Together these used 26 vCPU-minutes."]}}